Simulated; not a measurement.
{"formula": "Ba2Ca3Ag4", "space_group": "P2_1/c", "property": "plasma frequency and Fermi velocity", "method": {"name": "r²SCAN", "program": "The DFT code and BoltzTraP2 26.3.1", "known_error": "In our tests on 28 metals, its plasma frequencies missed the measured ones by 13% in the median and were mostly too high, most of all in the magnets Fe and FeSn, at 1.7 and 2.6 times the measured."}, "notes": ["BoltzTraP2 interpolated the bands from 6058 irreducible k-points. The sums over the Fermi surface are at 300 K, without spin–orbit coupling. The plasma frequency is Drude's, unscreened. All electrons are taken to have one mean free path λ, which isn't calculated. Correlations that make electrons heavier are left out."], "values": {"plasma_frequency_eV": 2.19, "rms_fermi_velocity_1e5_m_per_s": 3.23, "resistivity_times_mean_free_path_1e-16_ohm_m2": 35.1, "lowest_plasma_frequency_eV": 2.01, "highest_plasma_frequency_eV": 2.38, "resistivity_times_mean_free_path_along_best_axis_1e-16_ohm_m2": 29.2, "resistivity_times_mean_free_path_along_worst_axis_1e-16_ohm_m2": 41.4}, "structure": {"cell": {"a": 8.507, "b": 8.538, "c": 8.34, "beta": 109.01}, "sites": [["Ba", "4e", 0.3075, 0.1727, 0.4325], ["Ca", "2a", 0, 0, 0], ["Ca", "4e", 0.2477, 0.6731, 0.2507], ["Ag", "4e", 0.0014, 0.6198, 0.8772], ["Ag", "4e", 0.4169, 0.5392, 0.6224]], "relaxed_in": "r²SCAN", "starting_structure": "a calculated one from the Alexandria database"}, "ground_state": {"method": "r²SCAN", "program": "dft", "energy_above_hull_meV_per_atom": 0, "magnetic_order": "none"}, "notes_on_the_results": {"notes": ["The plasma frequency is 2.38 eV along b, 2.17 at 10° from [10−1] and 2.01 at 11° from [101], with a root mean square of 2.19. On their own k-mesh, these sums have 0.56 states per eV and atom at the Fermi level.", "The resistivity times λ is 29.2 × 10⁻¹⁶ Ω m² along b, 37.0 at 12° from [10−1] and 41.4 at 13° from [101], with a harmonic mean of 35.1."]}, "run_times": {"this_property": ["r²SCAN single point with band energies, 17 runs (18 atoms, 90 k-points): from 28 s (bands at 48 k-points) to 2.4 min (bands at 1,062 k-points) on 16 vCPUs (AMD EPYC), summing to 26 min.", "BoltzTraP2, band interpolation and Boltzmann transport, 5 runs (18 atoms, 9 bands): from 2 s (48 irreducible k-points) to 23 s (2,124 irreducible k-points) on 4 vCPUs (AMD EPYC), summing to 37 s.", "BoltzTraP2, band interpolation and Boltzmann transport (18 atoms, 9 bands, 6,058 irreducible k-points): 91 s on 32 vCPUs (AMD EPYC).", "Together these used 7.8 vCPU-hours."]}}